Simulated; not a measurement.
{"formula": "ScMg2Au2", "space_group": "Pmmn", "property": "optical response and colour of a metal", "method": {"name": "r²SCAN", "program": "dft", "known_error": "In our tests on 21 metals, its reflectance near 633 nm missed the measured one by 4 percentage points in the median, but by 19 to 28 in copper, TiN and AuAl₂, and in an earlier test by 38 in VN."}, "notes": ["The spectrum is that of independent particles, without local fields or spin–orbit coupling. The free electrons' damping isn't calculated, but taken as 0.1 eV. The transitions between bands are smeared by 0.1 eV, and their lifetimes, which would smooth peaks and dips, are left out.", "A reflectance is a flat surface's at normal incidence, and the colour is that of its mirror reflection in daylight. They and ε are means over polarisations. The film is free-standing and has that mean ε, and the sunlight is AM1.5G. The sphere is far smaller than the wavelength, and a value for a range is a mean over photon energy. The dip is the lowest clear local minimum from 390 to 750 nm, and its place is only rough.", "r²SCAN puts the filled d bands of Au too high, so any transitions from them begin too low, in a true metal by some tenths of an eV.", "The lowest plasmon is taken as the first energy at which ε₁ rises through zero with an ε₂ under 2, or under 5 if that zero is sharp. The strongest peak of energy loss can lie far higher. Over 8 eV ε₁ often grazes zero, so the plasmon can be many eV wide, and another zero could have counted. Its energy hasn't been tested against measurement."], "values": {"unscreened_plasma_energy_of_free_electrons_eV": 4.17, "least_unscreened_plasma_energy_over_polarisations_eV": 3.27, "polarisation_of_plasmon_and_onset": "along b", "lowest_plasmon_eV": 10.26, "interband_onset_eV": null, "reflectance_percent": {"450 nm": 53, "550 nm": 60, "633 nm": 61, "650 nm": 61}, "permittivity_at_633_nm": {"ε1": -6.9, "ε2": 14}, "dip_in_reflectance": {"wavelength_nm": 470, "reflectance_percent": 51}, "interband_ε2": {"0.5 eV": 80, "0.75 eV": 48, "1 eV": 32, "1.25 eV": 24, "1.5 eV": 19, "2 eV": 14, "3 eV": 8.3, "5 eV": 5.5}, "plasmonic_quality_−ε1/ε2_at_633_nm": 0.5, "colour_CIELAB": {"L*": 81, "a*": 0, "b*": 6, "C*": 6}, "sunlight_absorbed_by_an_opaque_piece_percent": 34, "daylight_through_a_10_nm_film_percent": 32, "width_of_hyperbolic_range_eV": 0.0, "absorption_of_a_small_sphere_in_water_um2_per_um3": {"400 to 700 nm": 24, "700 to 1350 nm": 5.1}, "mean_interband_ε2_from_800_to_2500_nm": 38}, "structure": {"origin_choice": 2, "cell": {"a": 4.584, "b": 4.615, "c": 9.845}, "sites": [["Sc", "2a", 0.25, 0.25, 0.173], ["Mg", "2a", 0.25, 0.25, 0.5079], ["Mg", "2a", 0.25, 0.25, 0.8266], ["Au", "2b", 0.25, 0.75, 0.0097], ["Au", "2b", 0.25, 0.75, 0.6643]], "relaxed_in": "r²SCAN", "starting_structure": "a calculated one from the Alexandria database"}, "ground_state": {"method": "r²SCAN", "program": "dft", "energy_above_hull_meV_per_atom": 84, "magnetic_order": "none"}, "notes_on_the_results": {"notes": ["The free electrons' plasma energy is 4.17 eV (4.3 along a, 4.8 along b and 3.3 along c). The plasmon is given for light polarised along b, where the crystal conducts best. That polarisation's ε₁ first rises through zero at 4.45 eV, but with an ε₂ of 5.2 that is too damped to count as a plasmon. The lowest zero that is sharp, or has little loss, is the plasmon at 10.26 eV. By axis, the lowest plasmons are: none under 8 eV (a zero at 4.33 eV is too damped) along a, none under 8 eV (a zero at 4.45 eV is too damped) along b and 4.27 eV (a zero at 1.05 eV is too damped) along c.", "Up to 8 eV, the mean ε₂ of the transitions between bands has a local peak of 7.3 at 4.7 eV. For light polarised along b, the ε₂ of the transitions between bands is already over 1 at 0.3 eV, the lowest energy that is looked at, so no onset is given. A clear window, in which it stays under 1 just above the plasmon, is looked for only where the plasmon lies under 5 eV.", "At 633 nm, by axis, ε is −0.64 + 14i along a, −8.6 + 8.3i along b and −12 + 19i along c. Depending on the polarisation, it reflects 49% along a, 67% along b and 67% along c, a contrast of 18 points.", "Between 0.5 and 5 eV, a small sphere of it in water absorbs with its most prominent peak at 4.12 eV, where its cross-section for each volume is 77 μm² per μm³ and ε is −1.4 + 3.7i for the polarisation that absorbs most. The sphere's plasmon needs ε₁ near −3.5 and a small ε₂.", "From 4.28 eV to 4.44 eV, ε₁ is negative for one polarisation and positive for another, and that is the widest of several such stretches. But to count as hyperbolic it has to be larger in size than ε₂ in both, and no such range is 0.05 eV wide. Within that stretch it comes nearest at 4.32 eV, where ε is −0.06 + 4.5i along a, −0.67 + 4.9i along b and 0.50 + 3.6i along c."]}, "run_times": {"this_property": ["r²SCAN single point with independent-particle optics (10 atoms, 294 k-points, 147-point k-mesh for the optics, 142 bands, k·p interpolation between the k-points): 98 s on 4 vCPUs (Intel Xeon)."]}}